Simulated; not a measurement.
{"formula": "CaGa2P2", "space_group": "P6_3/mmc", "property": "point defect", "of": {"defect": "Ge on P's site"}, "method": {"name": "r²SCAN supercell at one k-point, searched from several starting structures in PBEsol, corrected for its size, and set against HSE06's band edges", "program": "VASP 6.6.1, with our DFT code for the band edges and the permittivity, and pydefect 0.10.1 for the correction", "known_error": "Twenty-four acceptors' levels were 0.26 eV from measured ones on average, and mostly too deep; formation energies were 0.5 eV off for Schottky and Frenkel pairs, nearly all in halides, and a like calculation of neutral oxygen vacancies was 0.8 eV off."}, "notes": ["Charges from +1 to −1 were calculated, in a supercell of 70 atoms whose images lie 10.2 Å apart. There, at one mean-value k-point, away from Γ, VASP relaxed eight defect structures with PBEsol, and then, with r²SCAN, the best at each charge that the defect held. A relaxation stops, often at its first step in the second functional, once it is predicted to gain under 4 meV more in the first or 8 meV in the second, and that gain is counted. One that runs out of steps may have up to 50 meV left. The size correction (after Kumagai and Oba) uses a static permittivity of 15.1 to 18.1 by axis.", "Only the nearest neighbours are listed, so longer bonds may be left out."], "caution": "Some of these results are doubtful; see the notes after them.", "structure": {"cell": {"a": 3.84, "c": 16.398}, "sites": [["Ca", "2a", 0, 0, 0], ["Ga", "4f", "1/3", "2/3", 0.1754], ["P", "4f", "1/3", "2/3", 0.6155]], "relaxed_in": "r²SCAN", "starting_structure": "a calculated one from the Materials Project"}, "values": {"host_band_gap_eV": 0.76, "stable_charges": [0, -1], "transition_levels": [{"charges": "0/-1", "above_valence_band_eV": 0.01, "below_conduction_band_eV": 0.75, "kind": "shallow acceptor"}], "formation_energy_with_fermi_level_at_valence_band_top_eV": {"0": 0.23, "-1": 0.24}, "formation_energy_with_fermi_level_in_mid_gap_eV": -0.14, "growth_for_these_energies": {"favours_the_defect": "most", "chemical_potentials_from_elements_at_0_K_eV": {"Ge": -0.08, "P": -1.09}, "in_equilibrium_with": ["solid CaGa₄ from the Materials Project", "solid CaGa₂Ge₃ (structure by analogy)", "solid CaGaGe from the Materials Project"]}}, "ground_state": {"method": "r²SCAN", "program": "our DFT code", "energy_above_hull_meV_per_atom": 0, "magnetic_order": "none"}, "notes_on_the_results": {"notes": ["Aligned by the mean electrostatic potential, HSE06's valence-band top lies 0.16 eV below r²SCAN's, and its conduction-band bottom 0.15 eV above r²SCAN's, whose gap is 0.45 eV with the supercell's settings. Unless it is said below, a deep level stays put while those edges move, so its depth changes by that edge's shift.", "The level (0/−1) is shallow: no deeper state of its hole was found by a search that began in PBEsol, and a hydrogen-like model with a calculated band mass of 0.2 free-electron masses binds it by roughly 0.01 eV.", "At a charge of −1, it has 3 Ga at 2.44 Å and 3 Ca at 2.89 Å, where P had 3 Ga at 2.43 Å and 3 Ca at 2.92 Å.", "With the Fermi level at the valence-band top, the formation energy is 1.56 eV at a charge of +1. By these runs that charge is never stable, and in a larger cell the defect may not keep it.", "With the Fermi level less than 0.52 eV below the conduction-band bottom its energy is below zero, so it would form until it had pushed the Fermi level back.", "The remaining notes are on the crystal's structure and ground state.", "In r²SCAN, a gap as narrow as this crystal's is often half the real one, or less."]}, "run_times": {"this_property": ["Our DFT code, r²SCAN single point (10 atoms, 72 k-points): 7 s on 4 vCPUs (Intel Xeon Platinum 8488C).", "Our DFT code, HSE06 single point with band energies (10 atoms, 98 k-points, bands at 1 k-point): 38 s on 16 vCPUs (Intel Xeon).", "Our DFT code, r²SCAN single point with band energies (10 atoms, 128 k-points, bands at 4 k-points): 11 s on 4 vCPUs (Intel Xeon Platinum 8259CL).", "Our DFT code, r²SCAN DFPT Γ-point phonons, permittivity and Born charges with their ground state (10 atoms, 128 k-points, 784-point k-mesh for the density and further k-points of its own for the field's response): 45 s on 16 vCPUs (AMD EPYC).", "pydefect, finite-size charge corrections, 8 runs: 2 to 3 s each on 4 vCPUs, summing to 17 s.", "Its runs, timed or not, include those on the perfect crystal, and any on an element, but not those behind its hull of competing phases."]}}